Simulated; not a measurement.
{"material": "amorphous Si₀.₆Ba₀.₄O₁.₆ on Si₃Ge", "family": "amorphous insulators on silicon, germanium and other cubic channels", "design": {"channel": "Si3Ge", "host": "Si", "guest": "Ba", "share": 0.4, "nitrogen": 0}, "what": "one periodic stack of amorphous Si₀.₆Ba₀.₄O₁.₆ and Si₃Ge(001), with two interfaces", "formula": "Ba18Ge24O88Si91", "method": "A stack is periodic, with two abrupt interfaces on Si₃Ge(001), and has no native oxide, interlayer, hydrogen or fixed charge. The insulator has just enough extra anions to take the electrons of the faces' cut bonds. The channel is an unstrained, ordered cell of eight atoms, and not a random alloy. The insulator was melted and quenched between the faces by the learned potential PET-MAD, with every mass set to 25 u, under restraints that keep the channel whole, its back bonds free of anions, the anions apart and the film unpolarised. Then r²SCAN relaxed it for up to about eight steps at one k-point, with the channel's inner planes held, and lined up the two sides by the potentials at their atoms. The insulator's edges are medians over 6 cells of the glass alone, which PET-MAD quenched and r²SCAN relaxed. They are from PBE0 with 1/ε∞ of exact exchange, in one snapshot of PET-MAD's zero-point and 300 K vibrations. The channel's edges are HSE06's at r²SCAN's lattice, with the valence edge raised as spin–orbit coupling raises r²SCAN's. The code is our DFT code, but for the channel's lattice and spin–orbit shift and the glass's ε∞, which are VASP's.", "check_against_measurements": {"summary": "This method failed its check, against internal photoemission from one group on 12 channels and photoemission from seven groups on silicon. Between channels, a change in the insulator's conduction edge over the channel's valence edge was 0.68 eV off (root mean square), where 0.5 was allowed and predicting no change gives 0.70. A change of insulator was 0.69 eV off for electrons, against 0.64, and 0.87 for holes, against 0.92. Without silica, both were about twice as far off as predicting no change. Against internal photoemission, the conduction edges of insulators other than silica lay 0.5 eV too low on silicon, on average, and 0.5 eV too high on germanium. Barriers for holes were 0.7 eV too high on average, and Al₂O₃'s and HfO₂'s on silicon 0.9 to 2.3 eV too high. Nine of the alloy channels weren't compared, SiGe among them. The channel's gap, which the barrier for electrons subtracts, is unchecked, as are the density, the permittivity and the bonds.", "properties": {}}, "caveats": ["The potential feels no long-range field, and it sets where the ions near the interface end up, and so the interface's dipole. Melting eight pairs again in r²SCAN moved their mean barriers by up to 0.7 eV, and the standard errors leave that out.", "A stack has a gap if r²SCAN gives it over 0.3 eV at its one k-point. The others are averaged in, and the mean is unsound if they are the majority.", "By our own rule, a cell is partly crystallised if its cations' strongest Bragg peak is over half a perfect crystal's. Glassy ones have 0.15 to 0.4 of it, and some lie between.", "The hybrid's gaps of these glasses can miss those of real films by about 2 eV either way. Silica's is 9.9 eV against a measured 8.9 (Afanas'ev and Stesmans, 2000)."], "against_photoemission": "This very pair wasn't compared. In the check's Si₀.₆Hf₀.₄O₂ on Si, the insulator's conduction edge over the channel's valence edge is 0.28 eV above one group's measured value, and the barrier for holes is 1.22 eV above one group's measured value. In the check's SiO₂ on Si, the insulator's conduction edge over the channel's valence edge is 0.11 eV below the median of 3 series of measurements (whose values span 0.2 eV), and the barrier for holes is 1.13 eV above the median of 5 series of measurements (whose values span 0.5 eV). This design may miss by another amount.", "this_stack": {"electron_barrier_ev": 2.691, "hole_barrier_ev": 3.698, "r2scan_gap_at_one_k_point_ev": 0.665}, "mean_of_all_stacks": {"electron_barrier_ev": 2.31, "hole_barrier_ev": 4.079, "percent_with_a_gap": 90.0}, "partly_crystallised": false, "strongest_bragg_peak_of_the_cations": 0.176, "mean_atom_of_the_channel_faces": {"bonds_to_insulator_anions": 2.0, "bonds_to_insulator_cations": 0.0, "bonds_along_the_face": 0.0, "share_with_under_four_bonds": 0.062}, "largest_force_left_ev_angstrom": 0.213, "quench_ps": 13.8, "structure_from_learned_potential": {"lattice_angstrom": [[10.99, 0.0, 0.0], [0.0, 10.99, 0.0], [0.0, 0.0, 34.41]], "sites_fractional": [["Si", 0.974, 0.9744, 0.403], ["Si", 0.2834, 0.2658, 0.4001], ["Si", 0.025, 0.5299, 0.3999], ["Si", 0.2288, 0.7329, 0.4012], ["Si", 0.5336, 0.0292, 0.3971], ["Si", 0.743, 0.2252, 0.4004], ["Si", 0.4833, 0.4736, 0.401], ["Si", 0.7742, 0.7667, 0.3954], ["Ge", 0.1291, 0.3735, 0.3635], ["Si", 0.3867, 0.1306, 0.3589], ["Ge", 0.1208, 0.8743, 0.3618], ["Si", 0.3778, 0.6254, 0.3633], ["Ge", 0.6296, 0.37, 0.3618], ["Si", 0.8816, 0.1203, 0.3606], ["Ge", 0.6286, 0.8763, 0.3587], ["Si", 0.8866, 0.6295, 0.358], ["Si", 0.0022, 0.2508, 0.3214], ["Ge", 0.2524, 0.0017, 0.3213], ["Si", 0.0038, 0.7534, 0.318], ["Ge", 0.2524, 0.5015, 0.3206], ["Si", 0.5043, 0.2533, 0.3185], ["Ge", 0.7541, 0.0035, 0.3183], ["Si", 0.4985, 0.749, 0.3209], ["Ge", 0.7533, 0.5015, 0.3206], ["Si", 0.1236, 0.1264, 0.2795], ["Si", 0.3764, 0.3736, 0.2795], ["Si", 0.1236, 0.6264, 0.2795], ["Si", 0.3764, 0.8736, 0.2795], ["Si", 0.6236, 0.1264, 0.2795], ["Si", 0.8764, 0.3736, 0.2795], ["Si", 0.6236, 0.6264, 0.2795], ["Si", 0.8764, 0.8736, 0.2795], ["Si", 0.9986, 0.0014, 0.2404], ["Si", 0.2514, 0.2486, 0.2404], ["Si", 0.9986, 0.5014, 0.2404], ["Si", 0.2514, 0.7486, 0.2404], ["Si", 0.4986, 0.0014, 0.2404], ["Si", 0.7514, 0.2486, 0.2404], ["Si", 0.4986, 0.5014, 0.2404], ["Si", 0.7514, 0.7486, 0.2404], ["Ge", 0.1236, 0.3736, 0.2005], ["Si", 0.3764, 0.1264, 0.2005], ["Ge", 0.1236, 0.8736, 0.2005], ["Si", 0.3764, 0.6264, 0.2005], ["Ge", 0.6236, 0.3736, 0.2005], ["Si", 0.8764, 0.1264, 0.2005], ["Ge", 0.6236, 0.8736, 0.2005], ["Si", 0.8764, 0.6264, 0.2005], ["Si", 0.9986, 0.2486, 0.1597], ["Ge", 0.2514, 0.0014, 0.1597], ["Si", 0.9986, 0.7486, 0.1597], ["Ge", 0.2514, 0.5014, 0.1597], ["Si", 0.4986, 0.2486, 0.1597], ["Ge", 0.7514, 0.0014, 0.1597], ["Si", 0.4986, 0.7486, 0.1597], ["Ge", 0.7514, 0.5014, 0.1597], ["Si", 0.1236, 0.1264, 0.1198], ["Si", 0.3764, 0.3736, 0.1198], ["Si", 0.1236, 0.6264, 0.1198], ["Si", 0.3764, 0.8736, 0.1198], ["Si", 0.6236, 0.1264, 0.1198], ["Si", 0.8764, 0.3736, 0.1198], ["Si", 0.6236, 0.6264, 0.1198], ["Si", 0.8764, 0.8736, 0.1198], ["Si", 0.9959, 0.0053, 0.0791], ["Si", 0.248, 0.2487, 0.0812], ["Si", 0.9991, 0.5024, 0.0798], ["Si", 0.2472, 0.7525, 0.0786], ["Si", 0.4971, 0.0, 0.0789], ["Si", 0.7563, 0.2455, 0.0802], ["Si", 0.4966, 0.5045, 0.0828], ["Si", 0.746, 0.7537, 0.081], ["Ge", 0.1091, 0.3585, 0.0407], ["Si", 0.37, 0.1264, 0.0404], ["Ge", 0.1105, 0.8723, 0.0374], ["Si", 0.3824, 0.6303, 0.0414], ["Ge", 0.6188, 0.3708, 0.0461], ["Si", 0.8836, 0.1358, 0.0365], ["Ge", 0.6252, 0.8765, 0.0376], ["Si", 0.8731, 0.6343, 0.0422], ["Si", 0.0153, 0.234, 0.9798], ["Ge", 0.2241, 0.0159, 0.9968], ["Si", 0.9593, 0.7718, 0.9966], ["Ge", 0.2726, 0.4728, 0.0079], ["Si", 0.4871, 0.2678, 0.0036], ["Ge", 0.7542, 0.0051, 0.9939], ["Si", 0.5236, 0.7232, 0.9978], ["Ge", 0.7291, 0.5132, 0.0068], ["O", 0.7277, 0.3554, 0.8305], ["O", 0.0579, 0.4709, 0.6177], ["O", 0.3369, 0.7736, 0.6517], ["O", 0.1756, 0.701, 0.7062], ["Si", 0.7899, 0.7907, 0.6063], ["O", 0.0746, 0.0706, 0.5835], ["Ba", 0.9628, 0.1344, 0.7331], ["O", 0.5507, 0.5164, 0.442], ["O", 0.9318, 0.7616, 0.6126], ["O", 0.6192, 0.6152, 0.9846], ["Ba", 0.6783, 0.8769, 0.7126], ["O", 0.3013, 0.287, 0.7033], ["Si", 0.412, 0.0111, 0.5354], ["O", 0.8585, 0.3955, 0.5052], ["O", 0.4593, 0.7649, 0.9579], ["O", 0.2653, 0.9663, 0.9513], ["O", 0.4952, 0.7394, 0.461], ["O", 0.3486, 0.7849, 0.8898], ["Si", 0.7982, 0.4563, 0.9202], ["Ba", 0.9456, 0.539, 0.5632], ["O", 0.7308, 0.6908, 0.572], ["O", 0.8381, 0.595, 0.9115], ["O", 0.019, 0.025, 0.4431], ["O", 0.771, 0.4762, 0.6352], ["O", 0.133, 0.1464, 0.9807], ["Si", 0.1927, 0.3263, 0.7359], ["O", 0.5209, 0.959, 0.9116], ["O", 0.976, 0.7739, 0.8869], ["Ba", 0.3807, 0.1503, 0.9229], ["O", 0.9922, 0.1455, 0.8764], ["Si", 0.6776, 0.9694, 0.548], ["O", 0.8873, 0.2849, 0.7819], ["Ba", 0.6517, 0.2287, 0.7585], ["O", 0.2409, 0.4397, 0.7648], ["O", 0.3129, 0.1525, 0.8473], ["Si", 0.8396, 0.4092, 0.8006], ["O", 0.6817, 0.855, 0.5168], ["O", 0.0363, 0.281, 0.4687], ["O", 0.7632, 0.0504, 0.7405], ["O", 0.7976, 0.2338, 0.6123], ["O", 0.3941, 0.5684, 0.6894], ["Si", 0.3474, 0.1567, 0.6863], ["O", 0.7515, 0.1853, 0.8881], ["O", 0.5013, 0.0962, 0.8019], ["O", 0.4927, 0.1419, 0.7027], ["O", 0.172, 0.2132, 0.765], ["O", 0.3821, 0.3712, 0.4141], ["Si", 0.3519, 0.284, 0.5357], ["O", 0.8043, 0.2567, 0.6803], ["Ba", 0.647, 0.2937, 0.5104], ["Ba", 0.5591, 0.5986, 0.6284], ["Ba", 0.7486, 0.8968, 0.8995], ["O", 0.534, 0.9841, 0.5599], ["O", 0.8943, 0.3628, 0.8992], ["Ba", 0.4511, 0.7501, 0.8199], ["O", 0.2532, 0.2347, 0.569], ["O", 0.95, 0.4781, 0.4372], ["Si", 0.3646, 0.4529, 0.7919], ["O", 0.3411, 0.5333, 0.8295], ["Ba", 0.1278, 0.8989, 0.6366], ["O", 0.554, 0.2047, 0.9689], ["O", 0.2056, 0.8457, 0.8079], ["Si", 0.6049, 0.6436, 0.4592], ["O", 0.5969, 0.3139, 0.6499], ["Si", 0.8041, 0.1322, 0.6489], ["Ba", 0.2951, 0.0084, 0.7707], ["Si", 0.1463, 0.4468, 0.9315], ["O", 0.7512, 0.4817, 0.7689], ["O", 0.4173, 0.1526, 0.5199], ["Ba", 0.1103, 0.3148, 0.8371], ["O", 0.734, 0.0855, 0.5275], ["Si", 0.3135, 0.7047, 0.6913], ["O", 0.8679, 0.8695, 0.4125], ["Ba", 0.1596, 0.9209, 0.8793], ["Si", 0.1863, 0.1048, 0.5575], ["Si", 0.1683, 0.2274, 0.4788], ["Si", 0.5461, 0.1761, 0.6582], ["Si", 0.4819, 0.605, 0.7267], ["O", 0.2916, 0.9996, 0.5627], ["O", 0.8503, 0.6789, 0.7362], ["O", 0.8057, 0.2825, 0.4402], ["O", 0.9449, 0.493, 0.8176], ["Si", 0.4383, 0.197, 0.8285], ["O", 0.703, 0.7714, 0.6428], ["O", 0.4185, 0.3182, 0.8001], ["O", 0.1292, 0.6283, 0.4151], ["O", 0.2294, 0.5315, 0.9612], ["Si", 0.4721, 0.8219, 0.9123], ["O", 0.9132, 0.0457, 0.6575], ["Ba", 0.9747, 0.5749, 0.6767], ["O", 0.4551, 0.3744, 0.5473], ["O", 0.6248, 0.6009, 0.7147], ["Si", 0.7277, 0.6214, 0.7537], ["O", 0.635, 0.1279, 0.4148], ["O", 0.6493, 0.7115, 0.7802], ["O", 0.3896, 0.3716, 0.9873], ["O", 0.4063, 0.1694, 0.641], ["O", 0.5764, 0.738, 0.8906], ["O", 0.4664, 0.9646, 0.4337], ["O", 0.2367, 0.1921, 0.4385], ["O", 0.1518, 0.1151, 0.5104], ["Si", 0.6717, 0.2994, 0.8698], ["O", 0.0565, 0.3622, 0.9582], ["Ba", 0.0744, 0.6731, 0.7844], ["O", 0.9126, 0.181, 0.9488], ["Si", 0.4072, 0.8558, 0.4588], ["O", 0.7115, 0.6942, 0.4315], ["O", 0.0798, 0.3669, 0.7097], ["O", 0.2346, 0.3719, 0.9037], ["O", 0.0045, 0.693, 0.9596], ["O", 0.6591, 0.0821, 0.6507], ["Si", 0.7462, 0.3391, 0.6436], ["Ba", 0.9446, 0.9633, 0.5084], ["Ba", 0.1145, 0.2809, 0.6359], ["O", 0.6657, 0.4151, 0.901], ["O", 0.4652, 0.5202, 0.7642], ["O", 0.7635, 0.9239, 0.5843], ["O", 0.4149, 0.7416, 0.7299], ["O", 0.8866, 0.7294, 0.5152], ["O", 0.0727, 0.5479, 0.9052], ["O", 0.8646, 0.8739, 0.9809], ["Ba", 0.4239, 0.5352, 0.9064], ["O", 0.5322, 0.2527, 0.8633], ["O", 0.6628, 0.6207, 0.5019], ["Si", 0.8949, 0.2123, 0.9025], ["O", 0.2493, 0.053, 0.691], ["Si", 0.9131, 0.3616, 0.4642], ["O", 0.2815, 0.8055, 0.4398], ["Si", 0.7464, 0.7232, 0.525], ["Si", 0.9753, 0.657, 0.9138], ["O", 0.3885, 0.9128, 0.5014], ["O", 0.2577, 0.325, 0.5006], ["O", 0.7926, 0.4353, 0.9664]]}, "structure_after_r2scan": {"lattice_angstrom": [[10.99, 0.0, 0.0], [0.0, 10.99, 0.0], [0.0, 0.0, 34.41]], "sites_fractional": [["Si", 0.9718, 0.9762, 0.4017], ["Si", 0.2803, 0.2669, 0.3985], ["Si", 0.0222, 0.5289, 0.3993], ["Si", 0.2264, 0.7292, 0.4003], ["Si", 0.5282, 0.0308, 0.3964], ["Si", 0.7376, 0.2247, 0.399], ["Si", 0.4794, 0.4728, 0.4002], ["Si", 0.7759, 0.766, 0.3953], ["Ge", 0.1255, 0.3732, 0.3631], ["Si", 0.3844, 0.1319, 0.3579], ["Ge", 0.1202, 0.8738, 0.3619], ["Si", 0.3761, 0.6246, 0.363], ["Ge", 0.6271, 0.3716, 0.3613], ["Si", 0.878, 0.1206, 0.3601], ["Ge", 0.6252, 0.874, 0.3601], ["Si", 0.8861, 0.6301, 0.3575], ["Si", 0.0003, 0.2497, 0.3207], ["Ge", 0.2515, 0.0009, 0.3207], ["Si", 0.004, 0.7534, 0.3176], ["Ge", 0.2511, 0.5007, 0.3202], ["Si", 0.5038, 0.2534, 0.3178], ["Ge", 0.7512, 0.0012, 0.3184], ["Si", 0.4974, 0.748, 0.3206], ["Ge", 0.7531, 0.5019, 0.3201], ["Si", 0.1236, 0.1264, 0.2795], ["Si", 0.3764, 0.3736, 0.2795], ["Si", 0.1236, 0.6264, 0.2795], ["Si", 0.3764, 0.8736, 0.2795], ["Si", 0.6236, 0.1264, 0.2795], ["Si", 0.8764, 0.3736, 0.2795], ["Si", 0.6236, 0.6264, 0.2795], ["Si", 0.8764, 0.8736, 0.2795], ["Si", 0.9986, 0.0014, 0.2404], ["Si", 0.2514, 0.2486, 0.2404], ["Si", 0.9986, 0.5014, 0.2404], ["Si", 0.2514, 0.7486, 0.2404], ["Si", 0.4986, 0.0014, 0.2404], ["Si", 0.7514, 0.2486, 0.2404], ["Si", 0.4986, 0.5014, 0.2404], ["Si", 0.7514, 0.7486, 0.2404], ["Ge", 0.1236, 0.3736, 0.2005], ["Si", 0.3764, 0.1264, 0.2005], ["Ge", 0.1236, 0.8736, 0.2005], ["Si", 0.3764, 0.6264, 0.2005], ["Ge", 0.6236, 0.3736, 0.2005], ["Si", 0.8764, 0.1264, 0.2005], ["Ge", 0.6236, 0.8736, 0.2005], ["Si", 0.8764, 0.6264, 0.2005], ["Si", 0.9986, 0.2486, 0.1597], ["Ge", 0.2514, 0.0014, 0.1597], ["Si", 0.9986, 0.7486, 0.1597], ["Ge", 0.2514, 0.5014, 0.1597], ["Si", 0.4986, 0.2486, 0.1597], ["Ge", 0.7514, 0.0014, 0.1597], ["Si", 0.4986, 0.7486, 0.1597], ["Ge", 0.7514, 0.5014, 0.1597], ["Si", 0.1236, 0.1264, 0.1198], ["Si", 0.3764, 0.3736, 0.1198], ["Si", 0.1236, 0.6264, 0.1198], ["Si", 0.3764, 0.8736, 0.1198], ["Si", 0.6236, 0.1264, 0.1198], ["Si", 0.8764, 0.3736, 0.1198], ["Si", 0.6236, 0.6264, 0.1198], ["Si", 0.8764, 0.8736, 0.1198], ["Si", 0.0015, 0.0021, 0.0776], ["Si", 0.2531, 0.244, 0.0828], ["Si", 0.9996, 0.5018, 0.081], ["Si", 0.2475, 0.7498, 0.0789], ["Si", 0.4948, 0.9997, 0.0791], ["Si", 0.7564, 0.2502, 0.0798], ["Si", 0.4983, 0.5006, 0.0829], ["Si", 0.7483, 0.7502, 0.0802], ["Ge", 0.1035, 0.3465, 0.0461], ["Si", 0.3669, 0.1223, 0.0392], ["Ge", 0.1124, 0.8632, 0.0353], ["Si", 0.3733, 0.6179, 0.0421], ["Ge", 0.6142, 0.3655, 0.0442], ["Si", 0.9128, 0.1674, 0.0383], ["Ge", 0.6103, 0.8642, 0.0383], ["Si", 0.8724, 0.625, 0.0404], ["Si", 0.9909, 0.1998, 0.9756], ["Ge", 0.2233, 0.0091, 0.9958], ["Si", 0.9569, 0.763, 0.9957], ["Ge", 0.2615, 0.4566, 0.0099], ["Si", 0.4813, 0.2616, 0.002], ["Ge", 0.7772, 0.9894, 0.0116], ["Si", 0.513, 0.7082, 0.9988], ["Ge", 0.7246, 0.5071, 0.0056], ["O", 0.7211, 0.3363, 0.8267], ["O", 0.0184, 0.4611, 0.62], ["O", 0.2974, 0.7602, 0.6505], ["O", 0.1469, 0.6923, 0.7096], ["Si", 0.7576, 0.7929, 0.6083], ["O", 0.0579, 0.0586, 0.5783], ["Ba", 0.9361, 0.1391, 0.7281], ["O", 0.5473, 0.5173, 0.4411], ["O", 0.8953, 0.7572, 0.6189], ["O", 0.6184, 0.614, 0.9835], ["Ba", 0.633, 0.8901, 0.7114], ["O", 0.2874, 0.2715, 0.7038], ["Si", 0.4018, 0.0044, 0.5341], ["O", 0.8445, 0.3967, 0.5036], ["O", 0.4421, 0.7532, 0.9604], ["O", 0.2659, 0.9609, 0.9501], ["O", 0.5008, 0.7475, 0.4533], ["O", 0.3235, 0.7652, 0.8926], ["Si", 0.7853, 0.439, 0.9181], ["Ba", 0.9035, 0.5312, 0.5659], ["O", 0.7027, 0.6976, 0.5725], ["O", 0.8268, 0.5791, 0.9091], ["O", 0.0159, 0.0292, 0.4417], ["O", 0.7215, 0.4885, 0.6315], ["O", 0.1147, 0.1231, 0.9783], ["Si", 0.1742, 0.3149, 0.7339], ["O", 0.5158, 0.9239, 0.9081], ["O", 0.9738, 0.7398, 0.8787], ["Ba", 0.3932, 0.1247, 0.9189], ["O", 0.9769, 0.1311, 0.8709], ["Si", 0.6644, 0.9733, 0.5487], ["O", 0.8457, 0.3107, 0.7647], ["Ba", 0.6208, 0.2437, 0.75], ["O", 0.2207, 0.4308, 0.7616], ["O", 0.3007, 0.1516, 0.8436], ["Si", 0.815, 0.4126, 0.7963], ["O", 0.6718, 0.8624, 0.5162], ["O", 0.0247, 0.2785, 0.4687], ["O", 0.7332, 0.0636, 0.7329], ["O", 0.7581, 0.2502, 0.6063], ["O", 0.3692, 0.5685, 0.6916], ["Si", 0.3234, 0.1425, 0.6835], ["O", 0.7339, 0.1693, 0.8837], ["O", 0.4814, 0.0974, 0.7948], ["O", 0.4705, 0.1211, 0.6977], ["O", 0.1463, 0.2058, 0.764], ["O", 0.3785, 0.3708, 0.4141], ["Si", 0.3382, 0.2757, 0.5339], ["O", 0.7733, 0.2705, 0.6744], ["Ba", 0.6325, 0.2931, 0.5077], ["Ba", 0.5104, 0.6172, 0.6245], ["Ba", 0.7314, 0.8283, 0.8998], ["O", 0.5203, 0.9814, 0.5609], ["O", 0.881, 0.3423, 0.8984], ["Ba", 0.4148, 0.7382, 0.8222], ["O", 0.2371, 0.2245, 0.5664], ["O", 0.946, 0.4767, 0.4363], ["Si", 0.337, 0.4504, 0.7908], ["O", 0.2991, 0.514, 0.8305], ["Ba", 0.0908, 0.894, 0.6337], ["O", 0.5474, 0.2044, 0.9656], ["O", 0.1964, 0.8387, 0.8109], ["Si", 0.6041, 0.6453, 0.4568], ["O", 0.5593, 0.3118, 0.6484], ["Si", 0.7784, 0.1482, 0.6426], ["Ba", 0.2715, 0.0037, 0.7698], ["Si", 0.1255, 0.4185, 0.9355], ["O", 0.7128, 0.5062, 0.7773], ["O", 0.4058, 0.1453, 0.5183], ["Ba", 0.1015, 0.3109, 0.8392], ["O", 0.7195, 0.0903, 0.5286], ["Si", 0.2811, 0.7, 0.692], ["O", 0.8661, 0.8712, 0.4128], ["Ba", 0.1409, 0.9111, 0.8821], ["Si", 0.1729, 0.0944, 0.5538], ["Si", 0.1568, 0.2215, 0.4761], ["Si", 0.5187, 0.1694, 0.6536], ["Si", 0.4552, 0.6151, 0.7279], ["O", 0.2781, 0.9898, 0.5596], ["O", 0.8275, 0.6846, 0.7397], ["O", 0.7982, 0.2828, 0.4388], ["O", 0.9299, 0.4782, 0.8152], ["Si", 0.4234, 0.196, 0.8232], ["O", 0.6591, 0.7817, 0.6423], ["O", 0.4064, 0.3211, 0.7961], ["O", 0.1266, 0.6261, 0.415], ["O", 0.2042, 0.5094, 0.9639], ["Si", 0.4512, 0.7934, 0.9136], ["O", 0.8979, 0.0744, 0.6498], ["Ba", 0.9435, 0.5596, 0.6802], ["O", 0.4398, 0.3668, 0.5467], ["O", 0.599, 0.6095, 0.718], ["Si", 0.6993, 0.6394, 0.7566], ["O", 0.6313, 0.127, 0.4143], ["O", 0.6191, 0.7376, 0.7798], ["O", 0.3824, 0.3664, 0.987], ["O", 0.377, 0.1611, 0.6378], ["O", 0.5465, 0.6953, 0.893], ["O", 0.4538, 0.9745, 0.4332], ["O", 0.2265, 0.1918, 0.4357], ["O", 0.1429, 0.1065, 0.5067], ["Si", 0.6599, 0.2863, 0.8655], ["O", 0.0298, 0.3376, 0.9616], ["Ba", 0.049, 0.6697, 0.7883], ["O", 0.8935, 0.1467, 0.9432], ["Si", 0.4047, 0.8569, 0.4564], ["O", 0.7196, 0.6868, 0.4313], ["O", 0.0651, 0.3529, 0.7057], ["O", 0.2137, 0.3406, 0.9085], ["O", 0.9887, 0.6997, 0.9539], ["O", 0.6383, 0.0862, 0.6447], ["Si", 0.7042, 0.3497, 0.639], ["Ba", 0.9255, 0.9649, 0.5045], ["Ba", 0.0918, 0.2705, 0.632], ["O", 0.655, 0.4005, 0.8972], ["O", 0.4305, 0.5421, 0.7679], ["O", 0.7474, 0.9266, 0.5853], ["O", 0.3858, 0.7509, 0.7278], ["O", 0.8721, 0.7305, 0.5189], ["O", 0.0569, 0.5192, 0.9073], ["O", 0.8583, 0.8721, 0.9836], ["Ba", 0.4035, 0.5024, 0.9091], ["O", 0.5191, 0.2461, 0.8583], ["O", 0.6488, 0.628, 0.5014], ["Si", 0.877, 0.1911, 0.8979], ["O", 0.2225, 0.0419, 0.6886], ["Si", 0.9039, 0.3618, 0.4632], ["O", 0.2787, 0.8025, 0.4388], ["Si", 0.7301, 0.7289, 0.5259], ["Si", 0.9674, 0.6357, 0.9108], ["O", 0.3897, 0.902, 0.5006], ["O", 0.2471, 0.3175, 0.4985], ["O", 0.7767, 0.4236, 0.9643]]}, "definitions": "The barrier for holes is the channel's valence edge less the insulator's, and that for electrons is the insulator's conduction edge less the channel's. By our own rule, the glass's valence edge passes over one filled level for every 20 anions, which in oxides usually puts it 0.2 to 0.7 eV under the highest, and with nitrogen can put it further. Its conduction edge passes over up to as many empty levels that are spread over fewer than ten atoms.", "run_times": ["r²SCAN and HSE06 on the channel's crystal in our DFT code (8 atoms): 120 s on 16 vCPUs (Intel Xeon).", "melt, quench and vibrations of the glass with PET-MAD, 6 runs (104 atoms): 977 to 2,021 s each on 4 vCPUs (AMD EPYC, Intel Xeon).", "r²SCAN relaxation of the glass in our DFT code, 6 runs (104 atoms): 149 to 1,485 s each on 16 vCPUs (AMD EPYC, Intel Xeon).", "levels of the glass in our DFT code, once with HSE06 and twice with dielectric-dependent PBE0, 6 runs (104 atoms): 160 to 282 s each on 16 vCPUs (AMD EPYC).", "melt and quench of the insulator on the channel with PET-MAD, 10 runs (221 atoms): 828 to 1,440 s each on 16 vCPUs (AMD EPYC).", "r²SCAN relaxation of the stack in our DFT code, 10 runs (221 atoms): 149 to 398 s each on 16 vCPUs (AMD EPYC, Intel Xeon)."]}